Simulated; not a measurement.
{"formula": "YbFe2", "space_group": "Fd-3m", "property": "orbital make-up of the electronic states", "method": {"name": "r²SCAN, with Löwdin's projections of the states", "program": "our DFT code", "known_error": "In our tests on 61 crystals, our DFT code and VASP agreed within 0.05 eV on a centre and 1 point on a share nine times in ten, but another choice of orbitals often changes a share by 10 to 60% of itself, and typically moves a centre by 0.1 eV, or by 0.3 for an early metal's d and 0.7 for a metal's p."}, "notes": ["Our DFT code projects the states on free atoms' orbitals, made orthogonal by Löwdin's method, and our own script averages over energy, so counts and shares are approximate.", "A shell's centre is the mean energy of the middle 80% of its filled states, over all its element's atoms, and its marks are the means around their 10% and 90% points. Its count includes its share of the bonds, so a formally empty shell has one too.", "Energies are from the Fermi level, and states are counted down to −12 eV, or −17 for Yb 5d. A shell may have gaps between its marks, so its centre is a mean and needn't be a level. Weight in a distant band can pull a mark far out, and the centre too.", "Densities of states are of both spins, and are converged to about 5%, except beside narrow peaks and in dips. Those at the Fermi level are averaged over about 0.1 eV, so beside a steep edge they take in its tail.", "The rest of the states lies in shells that aren't named, such as most elements' outer s, or in no orbital, as between the atoms. Most metals' empty p shells aren't projected on, so their neighbours' counts and shares take in part of that weight.", "The d shell of Yb is wide enough to take in part of the neighbours' states, so its weight in the filled states and at the Fermi level can be too high.", "These states are calculated without spin–orbit coupling, which would split Yb 4f.", "The remaining notes are on the crystal's structure and ground state.", "A real form can lie above another if it is made at high pressure or temperature. DFT can also misrank two forms, as r²SCAN puts rutile above anatase, and hcp Co above bcc.", "r²SCAN binds trivalent Yb too weakly, by about 0.6 eV for each Yb atom beyond its usual error, and divalent YbCl₂ by 0.4, in our tests against measurement. It also puts Yb's filled 4f levels too high, which narrows the gap of a compound of divalent Yb or closes it. r²SCAN puts the magnetic metals Cr, Fe and Co too low in energy beside many of their compounds, so one that has been made can seem unstable, most of all where that element is among its competing phases.", "r²SCAN can give a metal moments that are too large, or that the real one lacks, and can choose the wrong order."], "caution": "The crystal's structure or ground state is in some doubt; see the notes after the results.", "structure": {"origin_choice": 2, "cell": {"a": 7.363}, "sites": [["Yb", "8a", 0.125, 0.125, 0.125], ["Fe", "16d", 0.5, 0.5, 0.5]], "relaxed_in": "r²SCAN", "starting_structure": "a calculated one from the Materials Project"}, "values": {"filled_shells": {"Yb 5d": {"electrons_per_atom": 2.3, "centre_eV": -2.44, "lower_mark_eV": -4.8, "upper_mark_eV": -0.4}, "Yb 4f": {"electrons_per_atom": 13.6, "centre_eV": -0.47, "lower_mark_eV": -0.7, "upper_mark_eV": -0.3}, "Fe 3d": {"electrons_per_atom": 6.7, "centre_eV": -2.67, "lower_mark_eV": -4.2, "upper_mark_eV": -0.8}}, "states_at_the_fermi_level_per_eV_per_atom": 1.0, "mean_states_per_eV_per_atom_in_ranges_from_the_fermi_level": {"−1.5 to 0 eV": 3.92, "−0.3 to 0 eV": 1.47, "0 to 0.3 eV": 1.24, "0 to 1.5 eV": 1.12}, "shares_at_the_fermi_level_percent": {"Fe 3d": 43, "Yb 4f": 22, "Yb 5d": 22, "the rest": 13}, "states_at_the_fermi_level_per_eV_per_atom_of_its_element": {"Yb 5d": 0.64, "Yb 4f": 0.67, "Fe 3d": 0.64}}, "ground_state": {"method": "r²SCAN", "program": "our DFT code", "energy_above_hull_meV_per_atom": 166, "magnetic_order": "antiferromagnetic"}, "notes_on_the_results": {"notes": ["Within 1.5 eV of the Fermi level the density of states, per eV and atom and averaged over about 0.1 eV, is highest (14.90) at −0.45 eV. It stays above half of that from −0.62 to −0.33 eV. Within 1.5 eV of the Fermi level it is lowest (0.58) at −1.40 eV.", "The remaining notes are on the crystal's structure and ground state.", "Another structure of this formula, one from the Materials Project in space group P6_3/mmc, lies 39 meV per atom below the crystal.", "In its magnetic order, a distortion strains the crystal by up to 1.1% and shifts atoms by up to 0.09 Å, which is averaged out in the structure that is given.", "Spin–orbit coupling takes the ground state's density of states at the Fermi level from 1.00 to 1.42 per eV per atom. So large a change may come from a sharp peak, and is then unreliable."]}, "run_times": {"this_property": ["Our DFT code, r²SCAN single point with density of states (12 atoms, 245 k-points, 1,521-point k-mesh for the density of states, spin-polarised): 88 s on 16 vCPUs (AMD EPYC)."]}}